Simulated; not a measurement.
{"formula": "Zr4InSn", "space_group": "P4/mcc", "property": "Mössbauer parameters", "of": {"nucleus": "119Sn"}, "method": {"name": "r²SCAN", "program": "dft", "known_error": "In our tests its isomer shifts missed 27 measured ones by 0.12 mm/s on average, and its splittings were typically a quarter off, and too large for tin(II)."}, "notes": ["The parameters are for atoms at rest. Velocities are for the γ ray of 23.87 keV. The splitting has the sign of eQVzz, for the excited level's tabulated quadrupole moment Q of −132 mb (Stone, IAEA, INDC(NDS)-0833, 2021).", "The isomer shift is against CaSnO₃ or SnO₂, from the density at the nucleus by a straight line that is fitted to the measured shifts of 27 sites. How well it ranks similar crystals hasn't been tested.", "Spin–orbit coupling is left out, which can move the gradients at and beside In and Sn. In our tests it moved some heavy elements' by next to nothing, and Bi's in Bi₂Se₃ by over half."], "structure": {"cell": {"a": 6.957, "c": 5.693}, "sites": [["Zr", "8m", 0.1494, 0.3518, 0], ["In", "2a", 0, 0, 0.25], ["Sn", "2c", 0.5, 0.5, 0.25]], "relaxed_in": "r²SCAN", "starting_structure": "a guess, made by putting other elements into a known structure and scaling its cell"}, "values": {"sites": {"Sn": {"isomer_shift_mm_per_s": 1.72, "quadrupole_splitting_mm_per_s": -1.58, "Vzz_1e21_V_per_m2": 19.0, "asymmetry": 0, "Vzz_axis": "along c (towards a neighbouring Sn)"}}}, "ground_state": {"method": "r²SCAN", "program": "dft", "energy_above_hull_meV_per_atom": 91, "magnetic_order": "none"}, "notes_on_the_results": {"notes": ["By Löwdin's projections, Sn's valence shell holds 1.29 s and 3.15 p electrons, of which the p orbital along the axis of Vzz holds 0.85 electrons, and the two across it 1.15 each on average. These counts move charge from anions to cations, so they compare only between sites with like neighbours, and to about 0.03 electron. In our tests such counts followed large changes of a gradient, but not always those of about 10%. In a few test crystals an s electron was worth about +3.6 mm/s of shift, and a p electron −0.4."]}, "run_times": {"this_property": ["r²SCAN single point with electric field gradients (12 atoms, 686 k-points): 13 s on 16 vCPUs (AMD EPYC).", "r²SCAN single point with electric field gradients (12 atoms, 300 k-points): 20 s on 4 vCPUs (AMD EPYC).", "r²SCAN single point (12 atoms, 300 k-points): 32 s on 4 vCPUs (AMD EPYC).", "Together these used 6.9 vCPU-minutes."]}}